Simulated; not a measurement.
{"property": "XPS core-level shifts at a defect", "host": "4H-SiC", "formula": "SiC", "space_group": "P6_3mc", "defect": "Cl on a site of C next to an interstitial H", "symbol": "Cl_C–H_i(0)", "charge": 0, "series": ["Core-level shifts of Cl in 4H-SiC", "Core-level shifts of the host's atoms around a guest on a site of C next to an interstitial H in 4H-SiC"], "method": "Every value is calculated by DFT, and not measured, in the plane-wave PAW program VASP 6.6.1. The cell has 160 sites, on a lattice from r²SCAN in our DFT code, with one mean-value k-point, a cutoff of 410 eV and the PAW files C, Cl_GW, H and Si_GW. The start is the lowest state of this charge in an earlier search of many sites, shapes and spins, in r²SCAN and HSE06. Its relaxation is in the meta-GGA r²SCAN, as a closed shell. That state's bonds, charges and core levels are used to choose at most three atoms, within 5.5 Å of the defect. On that structure, r²SCAN, the screened hybrid HSE06 and the GGA PBEsol give each one's binding energy as the difference of two total energies (ΔSCF), without and with a whole core hole. Its electron leaves the cell, the valence electrons relax, and the atoms and the other core electrons are held. The hole has no spin, and there is no spin–orbit coupling. Such an energy holds a constant of the PAW file, so only its shift is given, from a reference in the same supercell. Our own code aligns each cell with the perfect one by its far atoms' core levels, and takes out the potential of a charged defect's images, as Kumagai and Oba's point charges (Phys. Rev. B 89, 195205) in the crystal's calculated static permittivity. Bader charges are from critic2, with the smooth valence density summed in the whole density's basins, so they can differ from all-electron ones. The warm-ups start from neutral atoms' density, which in a charged cell draws a harmless warning from VASP's mixer (BRMIX).", "definitions": "A positive shift is to a higher binding energy. It's that between two peaks of one sample, with one Fermi level, in the limit of few defects. A defect that moves the Fermi level also moves all the peaks together, which isn't counted. A charged defect's own potential is counted, with no screening by free carriers or by a nearby defect of the other sign. The initial-state part is from the Kohn–Sham core level in the ground state, and the screening part is the rest, which is negative where the electrons screen the hole better than at the reference. The final state is the one that an SCF with a closed shell reached, and there are no satellites, widths or intensities. Few atoms lie beside a dilute defect, so a shift doesn't show that its peak could be seen. A small v is a vacancy.", "lab_check": "This method missed its lab check, whose mark was a mean miss of 25%. On 36 shifts of a host's atom with one or two known bonds changed, r²SCAN's mean miss was 0.63 eV, or 56% of the measured shifts' mean size (59% in HSE06 and 52% in PBEsol). Of the 34 that were measured at 0.3 eV or more, it gave 33 the right sign and 1 almost no shift, but it gave the smaller shift of Si–H in silicon the wrong sign. All are lines of O, C, Si, Ge or As, so no metal's line was checked, and none was measured at a lone defect in a bulk crystal. They are of the same bond at a surface, at an interface or in a film, where its strain, screening and charge differ. Our shift was too large in 13 of the 14 where our defect was charged (mostly O–H), and too small in 15 of the 22 where it was neutral. On 6 shifts between two forms of a guest, mostly in heavily doped or implanted samples, r²SCAN's mean miss was 2.55 eV (89%), with every sign right. Most of that miss is from two shifts in SiO₂ between forms of opposite charge, which it made about 2.5 times too large.", "known_error": "In our tests in r²SCAN, a cell about twice as large moved 35 shifts at 16 charged defects by a mean 0.02 eV (1.5% of their mean size) and at most 0.08, and 12 shifts at 6 neutral ones by a mean 0.04 eV (6%) and at most 0.15, at a deep defect in silicon. A cutoff of 600 eV with harder PAW files for the light elements moved 20 shifts by a mean 0.01 eV (0.7%). Like atoms' core levels in the perfect cells differ by up to 0.04 eV, and mostly by under 0.01, so a shift of under 0.1 eV means little. Searching 61 defects again, with three times the random moves, found a lower state at 7 of their 183 stable charges (4%).", "notes": ["H has no core level.", "In our tests on a few gas molecules, the frozen core of this PAW file for Si made Si 2p shifts about 10% larger than all-electron ΔSCF's in PySCF with bonds to F or Cl, and about 20% with bonds to O."], "lines": [{"line": "Cl 2p", "atom": "Cl1", "which": "the defect's own Cl", "neighbours_in_r²SCAN": "4 Si at 2.21 to 2.61 Å", "Bader_charge_in_r²SCAN_e": -0.89, "against": "the line of Cl_C(+3) in the same crystal", "shift_eV": {"r²SCAN": -1.89, "HSE06": -1.91, "PBEsol": -1.84}, "agreement_between_methods": "The three methods agree on the sign. They span 0.07 eV, or 4% of their mean size.", "parts_in_r²SCAN_eV": {"initial_state": -1.95, "screening": 0.06}, "alignment_and_images_included_in_r²SCAN_eV": -0.96, "reference_sites_in_r²SCAN": [{"neighbours": "4 Si at 2.28 to 2.38 Å", "Bader_charge_e": -0.92}]}, {"line": "Si 2p", "atom": "Si15", "which": "the Si whose bonds the defect changes most, or one of several such, which is on or near a site of its own, 2.6 Å from the nearest part of the defect", "neighbours_in_r²SCAN": "3 C at 1.85 Å and 3 Si at 2.48 to 2.50 Å", "Bader_charge_in_r²SCAN_e": 1.96, "against": "the line of Si on the same kind of site in the perfect crystal", "shift_eV": {"r²SCAN": -1.15, "HSE06": -1.23, "PBEsol": -0.96}, "shift_from_the_mean_line_of_all_its_sites_eV": {"r²SCAN": -1.17, "HSE06": -1.24, "PBEsol": -0.98}, "agreement_between_methods": "The three methods agree on the sign. They span 0.27 eV, or 24% of their mean size.", "parts_in_r²SCAN_eV": {"initial_state": -0.6, "screening": -0.55}, "alignment_and_images_included_in_r²SCAN_eV": 0.11, "reference_sites_in_r²SCAN": [{"is_this_atom's": true, "share": 0.5, "neighbours": "4 C at 1.88 to 1.89 Å", "Bader_charge_e": 2.74, "shift_from_the_mean_eV": -0.02}, {"share": 0.5, "neighbours": "4 C at 1.89 to 1.90 Å", "Bader_charge_e": 2.73, "shift_from_the_mean_eV": 0.02}]}, {"line": "C 1s", "atom": "C20", "which": "of the C at and around the defect, the one with the largest initial-state shift, which is on or near a site of its own, 3.1 Å from the nearest part of the defect", "neighbours_in_r²SCAN": "4 Si at 1.83 to 1.91 Å", "Bader_charge_in_r²SCAN_e": -2.74, "against": "the line of C on the same kind of site in the perfect crystal", "shift_eV": {"r²SCAN": 0.4, "HSE06": 0.42, "PBEsol": 0.35}, "shift_from_the_mean_line_of_all_its_sites_eV": {"r²SCAN": 0.37, "HSE06": 0.39, "PBEsol": 0.32}, "agreement_between_methods": "The three methods agree on the sign. They span 0.07 eV, or 18% of their mean size.", "parts_in_r²SCAN_eV": {"initial_state": 0.42, "screening": -0.02}, "alignment_and_images_included_in_r²SCAN_eV": 0.11, "reference_sites_in_r²SCAN": [{"is_this_atom's": true, "share": 0.5, "neighbours": "4 Si at 1.88 to 1.90 Å", "Bader_charge_e": -2.73, "shift_from_the_mean_eV": -0.03}, {"share": 0.5, "neighbours": "4 Si at 1.89 Å", "Bader_charge_e": -2.73, "shift_from_the_mean_eV": 0.03}]}], "structure_in_r²SCAN": {"shape": "One Cl lies on a 4-fold site of C, with 4 Si at 2.21 to 2.61 Å. One H lies between the sites, with 1 Si at 1.48 Å. Those two atoms are 3.92 Å apart. Of the host's other atoms, these have drawn together: Si–Si from 3.08 to 2.50 Å, Si–Si from 3.08 to 2.49 Å and Si–Si from 3.08 to 2.48 Å. The site of C that holds Cl is of kind 1 of 2, which has 4 Si at 1.88 to 1.90 Å in the perfect crystal.", "largest_force_eV_per_Å": 0.03, "triplet_above_the_closed_shell_at_this_structure_and_k_point_eV": 0.77, "nearest_and_most_shifted_atoms": {"columns": "atom, x, y and z (Å from the defect's middle), Bader charge (e), and initial-state shift (eV; C 1s, Cl 2p and Si 2p) from its own site in the perfect crystal, or for one of the defect's own atoms from its reference", "rows": ["Cl1 -0.002 0.003 1.962 -0.89 -1.95", "H2 0.002 -0.002 -1.962 -0.79 –", "Si3 0.002 -0.001 -0.484 +2.72 +0.12", "Si4 0.002 -1.784 -2.488 +2.74 +0.10", "Si5 1.547 0.891 -2.486 +2.74 +0.09", "Si6 -1.543 0.892 -2.494 +2.74 +0.11", "C7 0.004 1.807 -3.107 -2.71 -0.14", "C8 1.572 -0.906 -3.113 -2.71 -0.07", "C9 -1.567 -0.907 -3.119 -2.70 -0.07", "Si10 1.806 1.049 2.691 +2.72 +1.00", "Si11 -1.812 1.056 2.695 +2.71 +0.94", "C12 0.003 -1.845 -0.575 -2.72 +0.01", "C13 -1.596 0.923 -0.574 -2.72 +0.09", "C14 1.600 0.924 -0.567 -2.72 +0.09", "Si15 0.003 -2.458 2.839 +1.96 -0.60", "C16 -3.102 0.000 1.956 -2.74 +0.38", "C17 1.559 0.905 4.492 -2.75 +0.42", "C18 -1.548 2.700 1.958 -2.75 +0.38", "C19 3.109 0.005 1.962 -2.73 +0.41", "C20 1.553 2.704 1.961 -2.74 +0.42"]}, "references": {"Cl_C(+3)": "One Cl lies on a 4-fold site of C, with 4 Si at 2.28 to 2.38 Å. The site of C that holds Cl is of kind 2 of 2, which has 4 Si at 1.89 Å in the perfect crystal."}, "primitive_cell_Å": ["3.0779 0.0000 0.0000", "-1.5390 2.6655 0.0000", "0.0000 0.0000 10.0772"], "supercell_matrix": [[0, 4, 0], [2, -1, -1], [-5, -2, 0]], "nearest_image_Å": 12.3}, "run_times": ["r²SCAN relaxation in VASP, with core levels and a triplet's single point, 2 runs (160 to 161 atoms): 318 to 345 s each on 16 vCPUs (AMD EPYC).", "r²SCAN relaxation of the perfect cell in VASP, with core levels and Bader charges (160 atoms): 369 s on 16 vCPUs (AMD EPYC).", "r²SCAN single point in VASP, and its Bader charges in critic2, 3 runs (160 to 161 atoms): 228 to 294 s each on 16 vCPUs (AMD EPYC).", "r²SCAN single points without a core hole and with each, in VASP, from a semilocal warm-up, 4 runs (160 to 161 atoms): 379 to 811 s each on 16 vCPUs (AMD EPYC).", "HSE06 single point without a core hole, in VASP, from a semilocal warm-up, 3 runs (160 to 161 atoms): 651 to 722 s each on 16 vCPUs (AMD EPYC, Intel Xeon).", "HSE06 single point with a core hole, in VASP, from a semilocal warm-up, 8 runs (160 to 161 atoms): 358 to 755 s each on 16 vCPUs (AMD EPYC, Intel Xeon).", "PBEsol single points without a core hole and with each, in VASP, from a semilocal warm-up, 4 runs (160 to 161 atoms): 153 to 371 s each on 16 vCPUs (AMD EPYC).", "PBEsol single point without a core hole, in VASP, from a semilocal warm-up (160 atoms): 72 s on 16 vCPUs (AMD EPYC)."]}